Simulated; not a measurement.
{"formula": "FrMoF4", "space_group": "P4/mbm", "property": "effective masses", "method": {"name": "r²SCAN+U without spin–orbit coupling or phonons, as the bare bands' conductivity masses, averaged over each edge's carriers at 300 K", "program": "The DFT code and BoltzTraP2 26.3.1"}, "notes": ["A carrier's mass is the harmonic mean over directions.", "The distance to the next band is the least at one k-point, among the states within 0.1 eV of the edge.", "Spin–orbit coupling on its heavy atoms can change the masses markedly.", "The moments are held in their order, which a real crystal may have lost at 300 K. Another order, even of nearly the same energy, can halve or double a heavy mass.", "Values are capped at 50 mₑ. A heavier mass is only rough, and the interpolation's noise can make it far too light.", "These masses can depend strongly on the U, and with the same U two codes differed by a quarter in one of our tests. Real carriers in such a crystal may hop as small polarons, which are left out.", "The remaining notes are on the crystal's structure and ground state.", "Nearly all the compounds of Fr from which the hull is built are copies of like elements' compounds, so a missing competing phase is likelier than usual.", "The gap in r²SCAN+U may be too narrow, but a U on Mo or W can also open a gap in a crystal that is really a metal.", "r²SCAN+U can choose the wrong magnetic order, or give one to a crystal that really has none."], "caution": "Some of these results are doubtful; see the notes after them.", "structure": {"cell": {"a": 5.702, "c": 6.933}, "sites": [["Fr", "2c", 0, 0.5, 0.5], ["Mo", "2a", 0, 0, 0], ["F", "4e", 0, 0, 0.2933], ["F", "4g", 0.1853, 0.6853, 0]], "relaxed_in": "r²SCAN+U (U = 2.7 eV on Mo)", "starting_structure": "a guess, made by putting other elements into another crystal's structure, with its cell estimated from like compounds, by learned potentials and a fit to DFT's volumes"}, "values": {"electron_mass_mₑ": 1.0, "electron_masses_by_direction_mₑ": {"in the ab plane": 0.68, "along c": "over 50"}, "electron_density_of_states_mass_mₑ": 2.3, "effective_density_of_conduction_states_at_300_K_per_cm3": 8.9e+19, "conduction_bottom_at": "Γ", "distance_to_the_next_conduction_band_of_its_spin_eV": 0.48, "hole_mass_mₑ": 35, "hole_masses_by_direction_mₑ": {"in the ab plane": 47, "along c": 23}, "hole_density_of_states_mass_mₑ": 31, "effective_density_of_valence_states_at_300_K_per_cm3": 4.3e+21, "valence_top_at": "X", "distance_to_the_next_valence_band_of_its_spin_eV": 0.0}, "ground_state": {"method": "r²SCAN+U", "program": "dft", "energy_above_hull_meV_per_atom": 0, "magnetic_order": "antiferromagnetic"}, "notes_on_the_results": {"notes": ["Electrons, whose edge lies at Γ: 0.68 mₑ in the ab plane and 560 along c, with a harmonic mean of 1.01. Their density-of-states mass, with all bands and valleys, is 2.33 mₑ. At the edge's own wavevector, the next band of its spin lies 0.48 eV higher. Among the states within 0.1 eV of the edge, that vertical distance is no smaller.", "The remaining notes are on the crystal's structure and ground state.", "The crystal's relaxation began in space group P2_1/c with 12 atoms in the primitive cell, and ended within 0.03 Å of the higher symmetry of space group P4/mbm."], "on_the_method": {"known_error": "We have no test on magnets or on bands as narrow as its holes', whose masses depend strongly on the functional and the U, and whose real carriers often hop as small polarons."}}, "run_times": {"this_property": ["r²SCAN+U single point with band energies, 5 runs (12 atoms, 200 k-points, spin-polarised): from 40 s (bands at 264 k-points) to 91 s (bands at 320 k-points) on 16 vCPUs, summing to 5.1 min.", "BoltzTraP2, band interpolation and Boltzmann transport (12 atoms, 10 bands, 639 irreducible k-points): 10 s on 4 vCPUs (Intel Xeon).", "Together these used 83 vCPU-minutes."]}}